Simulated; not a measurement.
{"formula": "CoIrPt2", "space_group": "R3m", "property": "orbital make-up of the electronic states", "method": {"name": "r²SCAN, with Löwdin's projections of the states", "program": "our DFT code", "known_error": "In our tests on 61 crystals, our DFT code and VASP agreed within 0.05 eV on a centre and 1 point on a share nine times in ten, but another choice of orbitals often changes a share by 10 to 60% of itself, and typically moves a centre by 0.1 eV, or by 0.3 for an early metal's d and 0.7 for a metal's p."}, "notes": ["Our DFT code projects the states on free atoms' orbitals, made orthogonal by Löwdin's method, and our own script averages over energy, so counts and shares are approximate.", "A shell's centre is the mean energy of the middle 80% of its filled states, over all its element's atoms, and its marks are the means around their 10% and 90% points. Its count includes its share of the bonds, so a formally empty shell has one too.", "Energies are from the Fermi level, and states are counted down to −12 eV. A shell may have gaps between its marks, so its centre is a mean and needn't be a level. Weight in a distant band can pull a mark far out, and the centre too.", "Densities of states are of both spins, and are converged to about 5%, except beside narrow peaks and in dips. Those at the Fermi level are averaged over about 0.1 eV, so beside a steep edge they take in its tail.", "The rest of the states lies in shells that aren't named, such as most elements' outer s, or in no orbital, as between the atoms. Most metals' empty p shells aren't projected on, so their neighbours' counts and shares take in part of that weight.", "These states are calculated without spin–orbit coupling, which would split Ir 5d and Pt 5d.", "The remaining notes are on the crystal's structure and ground state.", "r²SCAN puts the magnetic metals Cr, Fe and Co too low in energy beside many of their compounds, so one that has been made can seem unstable, most of all where that element is among its competing phases.", "r²SCAN can give a metal moments that are too large, or that the real one lacks, and can choose the wrong order."], "structure": {"cell": {"a": 2.714, "c": 26.566}, "sites": [["Co", "3a", 0, 0, 0], ["Ir", "3a", 0, 0, 0.2574], ["Pt", "3a", 0, 0, 0.5027], ["Pt", "3a", 0, 0, 0.7455]], "relaxed_in": "r²SCAN", "starting_structure": "a calculated one from the Alexandria database"}, "values": {"filled_shells": {"Co 3d": {"electrons_per_atom": 7.6, "centre_eV": -2.87, "lower_mark_eV": -5.2, "upper_mark_eV": -0.7}, "Ir 5d": {"electrons_per_atom": 7.9, "centre_eV": -3.45, "lower_mark_eV": -6.3, "upper_mark_eV": -0.6}, "Pt 5d": {"electrons_per_atom": 9.0, "centre_eV": -3.71, "lower_mark_eV": -6.5, "upper_mark_eV": -0.9}}, "states_at_the_fermi_level_per_eV_per_atom": 1.2, "mean_states_per_eV_per_atom_in_ranges_from_the_fermi_level": {"−1.5 to 0 eV": 1.18, "−0.3 to 0 eV": 1.11, "0 to 0.3 eV": 1.08, "0 to 1.5 eV": 0.84}, "shares_at_the_fermi_level_percent": {"Pt 5d": 40, "Co 3d": 29, "Ir 5d": 25, "the rest": 6}, "states_at_the_fermi_level_per_eV_per_atom_of_its_element": {"Co 3d": 1.39, "Ir 5d": 1.18, "Pt 5d": 0.96}}, "ground_state": {"method": "r²SCAN", "program": "our DFT code", "energy_above_hull_meV_per_atom": 111, "magnetic_order": "antiferromagnetic"}, "notes_on_the_results": {"notes": ["Within 1.5 eV of the Fermi level the density of states, per eV and atom and averaged over about 0.1 eV, is highest (1.39) at −1.35 eV. Within 1.5 eV of the Fermi level it is lowest (0.36) at the upper end of that range."]}, "run_times": {"this_property": ["Our DFT code, r²SCAN single point with density of states (8 atoms, 15×15×15 k-mesh, 28×28×28 k-mesh for the density of states, spin-polarised): 7.6 min on 16 vCPUs (AMD EPYC)."]}}